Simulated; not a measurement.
{"material": "amorphous SiO₂/largely crystalline HfO₂ with an oxide layer of 75% Ac and 25% Ga", "family": "dipole layers between amorphous silica and largely crystalline hafnia", "design": {"dopant": "Ac", "codopant": "Ga", "share": 25}, "added_cations_1e14_per_cm2": {"Ac": 5.44, "Ga": 1.81}, "method": "Learned potentials made this structure. NEP89 quenched the two films, and PET-MAD relaxed them, and then, with every mass set to 25 u, melted the middle of the stack at 5000 K, held it at 3200 K for 4.5 ps, cooled it to 1400 K in 9 ps and then to 100 K, and relaxed it. r²SCAN at 500 eV (PAW, Γ point, dipole correction) then relaxed it for up to 12 steps, towards 0.12 eV/Å. Atoms tagged 0 stayed where the potentials put them, and those tagged 2 moved as one body. The undoped stacks' and crystalline oxides' values were calculated beforehand in the DFT code, with the same PAW files. A threshold shift is the vacuum step of a blank, which is the same stack with a layer of HfO₂, less this stack's.", "check_against_measurements": "This method missed its check: for six elements, differences between mean shifts were 0.32 V off, where 0.25 was allowed and predicting no change gives 0.44. That supports a large change's direction, and not its size. The other quantities are unchecked. No measured shift was compared for Ac. No measured shift was compared for Ga.", "limits": "There is no silicon channel, gate metal or fixed charge, and the layer was put at the interface by hand. The potentials have no explicit long-range electrostatics. PET-MAD's energies favour large dipoles more than r²SCAN's do, so it probably exaggerates differences between layers. The slab's free faces can set its gap. The melt's height is fixed by an assumed volume for each oxide, which the added thickness mostly repeats.", "note": "This is one small glass. Its step scatters from glass to glass by 0.6 to 1.2 V, depending on the layer, so only the mean of many is a prediction. A state's shares are as the DFT code divides it among the atoms, and another division would give other shares.", "zero_of_the_shifts": "The blank only adds HfO₂ to HfO₂, which should shift nothing, yet its vacuum step lies 0.26 ± 0.05 V from that of the stack with no layer, for an unknown cause. So the zero of these shifts is unsure by about that much, and those from the blank were mostly more negative than the measured ones.", "threshold_shift_of_all_cells_V": {"mean": -0.491, "standard_error": 0.072, "cells": 126, "mean_from_the_stack_with_no_layer": -0.238}, "r2SCAN": {"vacuum_step_hafnia_less_silica_eV": -0.109, "slab_gap_eV": 3.731, "highest_filled_state_shares": {"O": 0.95, "Si": 0.0, "Hf": 0.05, "Ac": 0.0, "Ga": 0.0}, "lowest_empty_state_shares": {"O": 0.65, "Si": 0.08, "Hf": 0.03, "Ac": 0.23, "Ga": 0.01}, "threshold_shift_V": -1.121, "largest_force_left_eV_per_angstrom": 0.092, "dopants": {"Ac": {"effective_coordination_number": 5.14, "oxygen_bond_angstrom": 2.488, "share_of_its_oxygens_on_Si": 0.15, "share_of_its_oxygens_on_Hf": 0.88}, "Ga": {"effective_coordination_number": 3.89, "oxygen_bond_angstrom": 1.85, "share_of_its_oxygens_on_Si": 0.0, "share_of_its_oxygens_on_Hf": 0.86}}, "Si_O_Si_bridges": 46, "oxygens_on_one_Si": 4, "O_O_bonds": 0}, "structure_from_the_learned_potentials": {"cell_angstrom": [10.5, 10.5, 30.0], "elements": "O Si O O Si Si O O O O O Si O Si O Si O O Si O O O O Si Si O Si O Si O Si O O O Si Si O O Si O O O Si O Si O Si Si Si O O O Si Si O O O Si O O O O O O O Si O O O O O O O O O Hf Hf O O O O O O O O Hf O O O O O O O Hf O O O O O O Hf Hf O O O O Hf O Hf Hf O O O Hf Hf O O O O Hf O O O Hf O Hf O O O Hf Hf Hf O Hf O Hf O Hf Hf Hf Hf O O Hf O O Ac O O O Ac O Ga O O O Ac O Ac O Ac Ac O Ga", "tags": "10000011001001100010110110111100101010111001000100110000111000100000101021221112222212211222121221111221111112211112122111212222222222111122111111111111111111111111", "positions_angstrom": [[8.469, 9.927, 9.848], [5.124, 1.172, 6.392], [5.323, 3.706, 8.73], [8.865, 1.651, 6.094], [7.66, 2.62, 6.613], [10.136, 1.412, 7.065], [8.499, 0.557, 12.302], [3.821, 0.423, 10.457], [8.237, 4.099, 6.361], [4.528, 6.225, 8.736], [2.123, 8.098, 12.585], [8.641, 9.618, 8.221], [7.549, 8.554, 5.37], [2.941, 1.527, 13.049], [2.563, 2.908, 12.241], [0.167, 6.698, 8.756], [8.772, 8.165, 7.519], [3.753, 8.69, 9.197], [2.91, 9.987, 9.522], [9.89, 0.076, 7.943], [8.704, 2.303, 10.344], [5.964, 9.715, 11.72], [0.75, 8.021, 7.959], [9.635, 7.667, 11.684], [1.391, 9.418, 11.96], [2.434, 0.303, 8.255], [6.449, 8.111, 11.388], [8.016, 7.797, 11.825], [2.061, 4.007, 11.096], [3.27, 4.152, 10.05], [5.025, 7.752, 8.78], [9.002, 6.321, 5.551], [6.051, 1.678, 10.461], [10.246, 2.674, 8.093], [9.001, 0.703, 10.807], [6.013, 2.256, 8.926], [10.294, 9.126, 12.057], [3.163, 4.462, 7.332], [10.217, 2.474, 9.744], [2.007, 5.47, 11.792], [5.427, 7.224, 12.23], [3.552, 1.296, 6.011], [1.809, 5.321, 7.03], [1.941, 0.239, 12.76], [9.44, 5.14, 6.579], [1.423, 5.681, 8.583], [2.34, 0.419, 6.646], [1.536, 6.586, 12.922], [8.935, 7.883, 5.911], [7.305, 10.165, 7.497], [1.7, 9.444, 10.402], [7.564, 5.923, 17.158], [4.047, 4.688, 8.724], [1.264, 8.144, 6.41], [5.156, 1.198, 8.029], [0.493, 4.634, 6.31], [6.275, 7.93, 9.794], [5.178, 0.599, 11.29], [0.12, 1.006, 10.411], [9.471, 5.82, 8.057], [0.996, 1.225, 6.24], [10.416, 8.448, 5.507], [10.394, 6.681, 12.777], [2.024, 6.709, 6.164], [6.22, 2.295, 5.901], [6.49, 9.203, 6.449], [7.465, 2.416, 8.218], [5.609, 8.139, 7.304], [10.139, 7.149, 10.222], [2.268, 9.375, 6.123], [0.658, 3.601, 10.436], [5.518, 10.246, 5.714], [4.412, 5.018, 24.58], [3.388, 8.46, 19.71], [6.896, 10.267, 22.813], [8.371, 3.268, 24.199], [7.644, 6.022, 19.063], [3.541, 6.62, 17.118], [6.952, 1.312, 18.0], [1.647, 3.264, 22.814], [4.414, 8.516, 24.577], [6.894, 3.268, 22.817], [9.619, 3.276, 22.612], [4.415, 1.517, 24.577], [2.869, 5.777, 20.462], [5.782, 5.018, 23.107], [4.372, 10.269, 22.62], [8.402, 1.636, 20.605], [9.359, 6.894, 19.516], [1.647, 6.764, 22.816], [1.972, 1.512, 24.627], [9.666, 1.52, 24.566], [10.012, 10.235, 18.797], [0.533, 5.015, 23.099], [2.787, 4.02, 18.58], [7.226, 8.519, 24.628], [1.971, 5.012, 24.629], [0.52, 1.612, 20.934], [5.676, 8.611, 21.0], [5.675, 1.27, 20.886], [1.62, 0.291, 15.789], [0.536, 8.513, 23.096], [4.368, 6.77, 22.621], [5.344, 5.02, 20.987], [2.941, 1.14, 20.02], [0.486, 8.508, 21.001], [1.116, 0.927, 19.062], [2.408, 6.146, 14.18], [6.604, 9.875, 17.31], [0.537, 1.514, 23.096], [7.227, 1.516, 24.627], [7.61, 8.669, 18.548], [4.692, 10.256, 18.337], [4.325, 10.288, 20.397], [6.84, 2.363, 19.627], [1.972, 8.516, 24.627], [5.924, 0.451, 15.565], [6.896, 6.767, 22.817], [1.649, 10.265, 22.811], [0.83, 6.728, 20.275], [10.496, 2.654, 18.609], [5.678, 6.52, 18.874], [9.665, 5.02, 24.573], [9.777, 3.147, 20.48], [9.667, 8.516, 24.568], [8.372, 6.766, 24.2], [4.367, 3.273, 22.622], [9.619, 6.768, 22.612], [7.225, 5.017, 24.63], [3.117, 3.263, 24.206], [8.373, 10.266, 24.197], [5.784, 1.517, 23.106], [9.622, 10.268, 22.612], [3.119, 10.264, 24.203], [1.268, 6.932, 18.344], [5.555, 6.198, 16.691], [5.619, 6.768, 14.792], [4.555, 6.922, 20.517], [3.119, 6.763, 24.206], [5.785, 8.518, 23.105], [3.745, 3.868, 20.328], [8.02, 4.121, 19.647], [10.48, 1.818, 15.636], [3.422, 8.64, 17.618], [0.994, 4.703, 16.448], [3.142, 9.457, 15.639], [9.872, 8.323, 17.264], [8.004, 9.314, 15.958], [5.326, 8.366, 16.742], [2.882, 1.687, 14.644], [8.737, 0.569, 14.606], [1.713, 9.78, 17.664], [0.609, 3.026, 16.865], [4.536, 1.148, 12.714], [0.126, 9.656, 15.246], [5.142, 3.281, 19.018], [5.034, 9.092, 14.335], [4.949, 4.414, 15.852], [8.602, 9.592, 20.553], [2.021, 1.725, 17.27], [4.454, 2.263, 16.871], [4.465, 5.273, 13.558], [0.315, 4.876, 20.944], [2.169, 5.453, 17.598]]}, "structure_after_r2SCAN": {"cell_angstrom": [10.5, 10.5, 30.0], "elements": "O Si O O Si Si O O O O O Si O Si O Si O O Si O O O O Si Si O Si O Si O Si O O O Si Si O O Si O O O Si O Si O Si Si Si O O O Si Si O O O Si O O O O O O O Si O O O O O O O O O Hf Hf O O O O O O O O Hf O O O O O O O Hf O O O O O O Hf Hf O O O O Hf O Hf Hf O O O Hf Hf O O O O Hf O O O Hf O Hf O O O Hf Hf Hf O Hf O Hf O Hf Hf Hf Hf O O Hf O O Ac O O O Ac O Ga O O O Ac O Ac O Ac Ac O Ga", "tags": "10000011001001100010110110111100101010111001000100110000111000100000101021221112222212211222121221111221111112211112122111212222222222111122111111111111111111111111", "positions_angstrom": [[8.457, 9.961, 9.838], [5.124, 1.172, 6.392], [5.323, 3.706, 8.73], [8.865, 1.651, 6.094], [7.66, 2.62, 6.613], [10.136, 1.412, 7.065], [8.471, 0.618, 12.321], [3.813, 0.442, 10.434], [8.237, 4.099, 6.361], [4.528, 6.225, 8.736], [2.062, 8.121, 12.586], [8.641, 9.618, 8.221], [7.549, 8.554, 5.37], [2.888, 1.576, 13.024], [2.52, 2.948, 12.205], [0.167, 6.698, 8.756], [8.772, 8.165, 7.519], [3.753, 8.69, 9.197], [2.906, 9.982, 9.528], [9.89, 0.076, 7.943], [8.697, 2.328, 10.338], [5.942, 9.76, 11.703], [0.75, 8.021, 7.959], [9.603, 7.701, 11.667], [1.357, 9.438, 11.939], [2.434, 0.303, 8.255], [6.417, 8.15, 11.399], [7.993, 7.828, 11.782], [2.038, 4.06, 11.085], [3.259, 4.184, 10.042], [5.025, 7.752, 8.78], [9.002, 6.321, 5.551], [6.035, 1.709, 10.462], [10.246, 2.674, 8.093], [8.989, 0.722, 10.835], [6.013, 2.256, 8.926], [10.258, 9.168, 11.987], [3.163, 4.462, 7.332], [10.212, 2.487, 9.753], [1.935, 5.524, 11.744], [5.401, 7.265, 12.228], [3.552, 1.296, 6.011], [1.809, 5.321, 7.03], [1.938, 0.278, 12.669], [9.44, 5.14, 6.579], [1.423, 5.681, 8.583], [2.34, 0.419, 6.646], [1.477, 6.603, 12.922], [8.935, 7.883, 5.911], [7.305, 10.165, 7.497], [1.686, 9.435, 10.378], [7.471, 6.171, 17.158], [4.047, 4.688, 8.724], [1.264, 8.144, 6.41], [5.156, 1.198, 8.029], [0.493, 4.634, 6.31], [6.262, 7.954, 9.792], [5.151, 0.628, 11.292], [0.108, 1.022, 10.412], [9.471, 5.82, 8.057], [0.996, 1.225, 6.24], [10.416, 8.448, 5.507], [10.334, 6.721, 12.77], [2.024, 6.709, 6.164], [6.22, 2.295, 5.901], [6.49, 9.203, 6.449], [7.465, 2.416, 8.218], [5.609, 8.139, 7.304], [10.117, 7.153, 10.203], [2.268, 9.375, 6.123], [0.644, 3.636, 10.403], [5.518, 10.246, 5.714], [4.242, 5.309, 24.61], [3.234, 8.718, 19.802], [6.727, 10.558, 22.842], [8.202, 3.558, 24.229], [7.566, 6.396, 19.041], [3.437, 6.777, 17.122], [6.803, 1.447, 18.201], [1.477, 3.555, 22.843], [4.244, 8.807, 24.606], [6.724, 3.559, 22.846], [9.449, 3.567, 22.642], [4.245, 1.808, 24.607], [2.758, 6.058, 20.473], [5.612, 5.309, 23.137], [4.202, 10.56, 22.65], [8.243, 1.982, 20.702], [9.399, 7.098, 19.403], [1.477, 7.055, 22.846], [1.802, 1.803, 24.657], [9.497, 1.81, 24.595], [9.829, 10.546, 18.76], [0.363, 5.305, 23.128], [2.575, 4.26, 18.652], [7.056, 8.809, 24.658], [1.801, 5.303, 24.658], [0.346, 1.905, 20.946], [5.539, 8.898, 21.029], [5.507, 1.564, 20.923], [1.477, 0.516, 15.837], [0.366, 8.804, 23.126], [4.198, 7.06, 22.651], [5.196, 5.287, 21.045], [2.788, 1.423, 20.026], [0.338, 8.798, 21.031], [0.934, 1.224, 19.078], [2.301, 6.121, 14.178], [6.436, 10.039, 17.421], [0.367, 1.804, 23.125], [7.057, 1.807, 24.656], [7.464, 8.733, 18.622], [4.502, 10.46, 18.378], [4.154, 10.566, 20.427], [6.703, 2.673, 19.705], [1.802, 8.806, 24.657], [5.746, 0.682, 15.722], [6.726, 7.058, 22.847], [1.479, 10.556, 22.84], [0.762, 7.044, 20.282], [10.318, 2.938, 18.626], [5.552, 6.732, 18.913], [9.495, 5.31, 24.602], [9.634, 3.485, 20.494], [9.497, 8.807, 24.598], [8.203, 7.056, 24.23], [4.197, 3.563, 22.652], [9.449, 7.059, 22.641], [7.055, 5.308, 24.66], [2.947, 3.554, 24.236], [8.203, 10.556, 24.227], [5.614, 1.807, 23.135], [9.452, 10.559, 22.641], [2.949, 10.554, 24.233], [1.34, 7.36, 18.351], [5.44, 6.396, 16.738], [5.498, 6.968, 14.844], [4.451, 7.19, 20.548], [2.949, 7.054, 24.236], [5.615, 8.808, 23.135], [3.595, 4.139, 20.364], [7.886, 4.45, 19.673], [10.37, 2.112, 15.621], [3.187, 8.805, 17.686], [0.728, 5.041, 16.583], [2.945, 9.589, 15.693], [9.744, 8.535, 17.245], [7.821, 9.555, 16.036], [5.153, 8.56, 16.828], [2.786, 1.759, 14.605], [8.552, 0.869, 14.717], [1.563, 10.072, 17.71], [0.455, 3.312, 16.885], [4.496, 1.214, 12.691], [-0.042, 9.949, 15.252], [4.99, 3.558, 19.062], [4.914, 9.278, 14.44], [4.934, 4.582, 15.915], [8.451, 9.958, 20.564], [1.854, 2.013, 17.269], [4.327, 2.427, 16.99], [4.469, 5.351, 13.628], [0.206, 5.183, 20.972], [2.027, 5.707, 17.65]]}, "run_times": ["melt and quench of 2 cells with the learned potential PET-MAD, 64 runs (164 atoms): 3,773 to 7,438 s each on 4 vCPUs (AMD EPYC).", "r²SCAN relaxation, 128 runs (164 atoms): 340 to 8,489 s each on 16 vCPUs (AMD EPYC, Intel Xeon).", "HSE06 single point, 4 runs (164 atoms): 819 to 1,460 s each on 16 vCPUs (AMD EPYC)."]}